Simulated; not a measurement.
{"material": "amorphous Si₅₁Al₃₈P₁₁ oxide", "nominal_atomic_percent": {"Al": 13.26, "O": 65.1, "P": 3.84, "Si": 17.8}, "how_its_cells_were_made": "The learned potential PET-MAD-S 1.6 cooled 6 melts of about 101 atoms (starting temperature 4100 to 4500 K) at 90 to 98 K/ps, with its pressure corrected to DFT's, to 45% of their starting temperature, and then to 300 K in a few ps. VASP, in r²SCAN+rVV10 without spin, then relaxed each glass's atoms and volume at 0 K. Springs kept the hot anions from pairing. So fast a quench leaves more disorder than a real glass has, and the composition may really crystallise or unmix.", "cell": "Number 2 of 6. One cell's values scatter about the glass's.", "atoms_in_the_cell": {"Al": 12, "O": 64, "P": 4, "Si": 18}, "structure": {"method": "A learned potential's quench, last relaxed in r²SCAN+rVV10 by our DFT code.", "cubic_cell_side_angstrom": 10.864, "positions_angstrom": {"Al": [[2.63, 0.56, 10.42], [2.82, 8.62, 6.36], [3.89, 5.69, 7.45], [6.6, 7.28, 10.01], [5.67, 1.65, 9.22], [9.11, 5.27, 6.49], [10.43, 5.89, 1.01], [8.93, 0.51, 7.93], [0.94, 9.56, 8.12], [4.0, 0.67, 2.08], [3.01, 0.68, 5.24], [0.69, 2.52, 4.55]], "O": [[6.36, 4.97, 1.63], [10.53, 4.58, 10.69], [7.36, 2.35, 4.06], [8.67, 3.78, 5.62], [9.84, 10.33, 4.81], [5.41, 4.97, 7.29], [4.27, 7.46, 6.85], [1.26, 6.17, 9.62], [5.83, 0.46, 4.95], [1.08, 9.32, 6.27], [10.57, 0.11, 7.32], [7.71, 3.3, 0.18], [3.89, 1.36, 9.31], [0.69, 5.23, 2.16], [5.42, 8.11, 0.14], [2.3, 10.68, 8.66], [9.02, 1.73, 9.13], [3.19, 8.32, 4.73], [9.41, 8.58, 2.89], [3.18, 1.77, 6.65], [7.1, 6.57, 3.45], [3.73, 10.28, 0.72], [10.53, 8.66, 8.97], [4.97, 3.42, 0.02], [10.86, 7.61, 0.89], [2.4, 5.06, 6.79], [5.64, 1.15, 2.37], [3.31, 4.38, 1.84], [7.7, 8.83, 4.74], [0.9, 3.82, 8.41], [3.68, 8.04, 2.16], [10.8, 5.52, 6.88], [6.43, 6.99, 5.89], [3.16, 1.8, 0.94], [8.37, 9.81, 8.55], [7.77, 0.61, 6.64], [2.13, 8.11, 8.04], [0.14, 10.24, 1.87], [1.19, 8.24, 3.15], [3.74, 6.22, 9.08], [8.72, 6.06, 1.35], [0.88, 0.59, 10.62], [2.77, 8.19, 10.56], [6.44, 3.08, 8.64], [7.85, 10.83, 3.17], [1.83, 3.4, 3.68], [8.03, 5.16, 7.82], [1.14, 0.86, 5.1], [9.32, 1.35, 0.81], [5.97, 9.32, 6.6], [3.28, 0.49, 3.59], [9.89, 2.39, 3.95], [6.47, 5.4, 9.87], [8.31, 7.81, 10.02], [6.27, 7.59, 8.32], [8.94, 6.56, 5.38], [9.44, 9.9, 10.78], [5.36, 0.63, 7.68], [6.82, 0.98, 10.33], [8.5, 4.31, 3.18], [2.33, 3.8, 10.39], [3.49, 10.28, 6.5], [0.67, 3.3, 6.09], [2.65, 6.04, 3.66]], "P": [[5.77, 7.86, 6.94], [8.63, 3.2, 4.22], [9.16, 8.99, 9.57], [1.01, 4.44, 7.01]], "Si": [[3.54, 0.63, 7.76], [8.22, 1.82, 10.53], [6.3, 0.07, 6.45], [3.43, 3.39, 0.61], [7.64, 7.23, 4.8], [6.63, 0.94, 3.59], [2.05, 4.77, 2.84], [6.62, 4.61, 8.27], [3.99, 8.61, 0.69], [0.0, 8.62, 2.12], [2.67, 7.65, 3.4], [10.44, 0.19, 0.59], [1.0, 4.58, 9.87], [6.39, 4.21, 0.22], [0.18, 10.59, 5.79], [8.74, 9.67, 3.85], [2.49, 7.17, 9.35], [7.69, 5.51, 2.39]]}}, "density": {"method": "The volume that VASP's r²SCAN+rVV10 gave after the learned potential's quench.", "known_error": "It was 4% from the measured density (root mean square) in 45 oxide glasses and dense films.", "g_per_cm3": 2.56}, "thermal_conductivity": {"method": "Calculated by the harmonic theory of Allen and Feldman, in r²SCAN+rVV10 without spin, by our plane-wave PAW DFT code. That relaxed the cell's atoms again at its volume, to 0.003 eV/Å, and found its force constants by perturbation theory, at 500 eV and Γ. They were interpolated to 4×4×4 wavevectors, with the long-ranged forces of the Born charges. A mode's diffusivity sums its couplings to the others by the heat flux, and we gave that sum's delta function a Gaussian's standard deviation of 1.6 meV, which is four spacings of the lower half of the modes. The modes have Bose–Einstein statistics, and the structure is frozen at every temperature. Anharmonicity, the long free paths of sound waves, any electrons' heat and a film's interfaces are left out.", "known_error": "It usually reads low, and it failed its check on films. For about 55 bulk oxide glasses at room temperature, it gave a median 0.8 of the measured value, and 0.65 to 1.1 for eight in ten. About a quarter of those were measured as diffusivities, which we multiplied by our own heat capacities. For 19 oxide and nitride films the median was 0.8 too, but that range was 0.5 to 1.6, and it predicted the changes between one laboratory's films no better than assuming none. In–Zn and In–Ga–Zn oxides read 0.45 to 0.75, and no oxide of Hf or Zr could be checked. Other temperatures are nearly unchecked, and the cold values can be much lower still, as Si₃N₄'s was at 100 K.", "at_300_k_w_per_m_k": 0.972, "along_x_y_and_z_at_300_k_w_per_m_k": [1.01, 0.901, 1.0], "by_temperature_w_per_m_k": {"100 K": 0.465, "150 K": 0.659, "200 K": 0.797, "250 K": 0.897, "300 K": 0.972, "400 K": 1.07, "500 K": 1.14, "600 K": 1.18}}, "dielectric_response": {"method": "Perturbation theory in r²SCAN+rVV10 by our DFT code, on a shifted 2×2×2 mesh, with the ions' part from the harmonic modes at Γ. One soft mode can dominate that part in a cell.", "known_error": "These weren't themselves checked against measurements. In 356 oxide cells both constants were a median 2% above those of a method in VASP, whose static constant erred by about 25% against measured oxides. That one was 1.6 to 1.8 times too high for five of nine films with much La or Zr, and only 0.4 to 0.6 of the four highest measured constants, those of Nb₂O₅, SrTa₂O₆, LaLuO₃ and a bismuth borate.", "electronic_dielectric_constant": 2.37, "static_dielectric_constant": 4.96, "mean_born_charges_e": {"Al": 2.77, "O": -1.65, "P": 3.63, "Si": 3.22}}, "run_times": ["r²SCAN+rVV10 relaxation, perturbation theory with a field and Allen–Feldman sums in our DFT code (98 atoms): 452 s on 16 vCPUs (AMD EPYC)."]}